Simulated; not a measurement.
{"formula": "RbScO2", "space_group": "R-3m", "property": "Bader charges", "method": {"name": "r²SCAN, with Bader's analysis of the density", "program": "our DFT code", "known_error": "In our tests on over 100 crystals, our DFT code's and VASP's mean charges of an element differed by 0.01 e in the median, and by about 0.3 e at most, in perchlorates, where our DFT code's match a calculation with all the electrons."}, "notes": ["A Bader charge is not an oxidation state: in a salt it's usually smaller, and in an alloy it also counts how the atoms share the space.", "Our own script averages the atoms' charges, and gives any maximum of the density on a bond between two like atoms of a non-metal or metalloid to those atoms.", "The remaining notes are on the crystal's structure and ground state.", "The gap in r²SCAN is typically 20 to 30% too narrow, by our tests."], "structure": {"cell": {"a": 3.25, "c": 19.21}, "sites": [["Rb", "3a", 0, 0, 0], ["Sc", "3b", 0, 0, 0.5], ["O", "6c", 0, 0, 0.2226]], "relaxed_in": "r²SCAN", "starting_structure": "a calculated one from the Materials Project"}, "values": {"mean_charges_e": {"Rb": 0.81, "Sc": 2.07, "O": -1.44}, "mean_basin_volumes_Å3": {"Rb": 20.5, "Sc": 8.7, "O": 14.7}}, "ground_state": {"method": "r²SCAN", "program": "our DFT code", "energy_above_hull_meV_per_atom": 0, "magnetic_order": "none"}, "run_times": {"this_property": ["Our DFT code, r²SCAN single point with Bader charges (4 atoms, 722 k-points): 5 s on 4 vCPUs (AMD EPYC)."]}}